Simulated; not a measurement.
{"formula": "CuHgI3", "space_group": "C2/m", "property": "Bader charges", "method": {"name": "r²SCAN+rVV10, with Bader's analysis of the density", "program": "our DFT code", "known_error": "In our tests on over 100 crystals, our DFT code's and VASP's mean charges of an element differed by 0.01 e in the median, and by about 0.3 e at most, in perchlorates, where our DFT code's match a calculation with all the electrons."}, "notes": ["Sites are numbered by element in the order of the structure's list, and are given only where an element's atoms differ by 0.05 e or more.", "A Bader charge is not an oxidation state: in a salt it's usually smaller, and in an alloy it also counts how the atoms share the space.", "Our own script averages the atoms' charges, and gives any maximum of the density on a bond between two like atoms of a non-metal or metalloid to those atoms.", "The values leave out spin–orbit coupling.", "The remaining notes are on the crystal's structure and ground state.", "r²SCAN binds monovalent Cu in halides too weakly against divalent Cu and the metal, by 0.3 to 0.5 eV for each Cu atom in our tests against measurement. So it makes the real CuCl, CuBr and CuI unstable, and halides with less Cu too stable.", "r²SCAN+rVV10 puts Cu's and Ag's filled d levels too high, so such a compound's gap is typically 1 to 2 eV too narrow, and can close."], "structure": {"cell": {"a": 14.096, "b": 4.289, "c": 11.97, "beta": 97.86}, "sites": [["Cu", "4i", 0.1974, 0, 0.3173], ["Hg", "4i", 0.4107, 0, 0.219], ["I", "4i", 0.1319, 0, 0.9322], ["I", "4i", 0.3601, 0, 0.432], ["I", "4i", 0.3769, 0, 0.767]], "relaxed_in": "r²SCAN+rVV10", "starting_structure": "a calculated one from the Alexandria database"}, "values": {"mean_charges_e": {"Cu": 0.38, "Hg": 0.42, "I": -0.27}, "charges_of_unlike_sites_e": {"I1": -0.22, "I2": -0.24, "I3": -0.33}, "mean_basin_volumes_Å3": {"Cu": 18.5, "Hg": 27.3, "I": 43.8}}, "ground_state": {"method": "r²SCAN+rVV10", "program": "our DFT code", "energy_above_hull_meV_per_atom": 61, "magnetic_order": "none"}, "run_times": {"this_property": ["Our DFT code, r²SCAN+rVV10 single point with Bader charges (10 atoms, 120 k-points): 15 s on 16 vCPUs (Intel Xeon)."]}}